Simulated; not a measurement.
{"formula": "Rh2VIn", "space_group": "P4/mmm", "property": "altermagnetism and spin splitting", "method": {"name": "r²SCAN", "program": "dft", "known_error": "Its classing of a given order agreed with a second analysis for all 137 antiferromagnets in our tests, so it is as sure as the calculated order and structure."}, "notes": ["The remaining notes are on the crystal's structure and ground state.", "r²SCAN can give a metal moments that are too large, or that the real one lacks, and can choose the wrong order."], "caution": "The crystal's structure or ground state is in some doubt; see the notes after the results.", "values": {"is_altermagnet": false, "largest_spin_moment_within_a_sphere_μB": 0.94}, "structure": {"cell": {"a": 2.909, "c": 7.116}, "sites": [["Rh", "2g", 0, 0, 0.2244], ["V", "1c", 0.5, 0.5, 0], ["In", "1d", 0.5, 0.5, 0.5]], "relaxed_in": "r²SCAN", "starting_structure": "a calculated one from the Alexandria database"}, "ground_state": {"method": "r²SCAN", "program": "dft", "energy_above_hull_meV_per_atom": 20, "magnetic_order": "antiferromagnetic"}, "notes_on_the_results": {"notes": ["In the calculated order, spins are opposed in 1/4 of the V–V pairs at 2.91 Å and in half at 4.11 Å. The real crystal's pattern can be another.", "It isn't an altermagnet, since a translation takes one spin's atoms to the other's, which makes the two spins' bands the same at every k-point. None of the orders that were searched is one.", "The remaining notes are on the crystal's structure and ground state.", "In its magnetic order, a distortion shifts atoms by up to 0.09 Å, which is averaged out in the structure that is given."]}}